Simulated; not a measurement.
{"formula": "Rb2LiSb", "space_group": "Cmcm", "property": "Mössbauer parameters", "of": {"nucleus": "121Sb"}, "method": {"name": "r²SCAN+rVV10", "program": "dft", "known_error": "In our tests its isomer shifts missed 16 measured ones by 0.5 mm/s on average, and its quadrupole couplings missed 83 measured ones of various elements, three of them Sb's, by 10% in the median."}, "notes": ["The parameters are for atoms at rest. Velocities are for the γ ray of 37.13 keV. The coupling is eQVzz, for the ground level's tabulated quadrupole moment Q of −543 mb (Stone, IAEA, INDC(NDS)-0833, 2021).", "The isomer shift is against InSb, from the density at the nucleus by a straight line that is fitted to the measured shifts of 16 sites. In our tests that line put InSb itself at +0.47 mm/s, and not at zero. How well it ranks similar crystals hasn't been tested.", "Spin–orbit coupling is left out, which can move the gradients at and beside Sb. In our tests it moved some heavy elements' by next to nothing, and Bi's in Bi₂Se₃ by over half.", "The remaining notes are on the crystal's structure and ground state.", "The gap in r²SCAN+rVV10 is typically 20 to 30% too narrow, by our tests."], "values": {"sites": {"Sb": {"isomer_shift_mm_per_s": 1.11, "quadrupole_coupling_mm_per_s": -1.2, "Vzz_1e21_V_per_m2": 2.74, "asymmetry": 0.24, "Vzz_axis": "along a"}}}, "structure": {"cell": {"a": 10.976, "b": 8.736, "c": 6.449}, "sites": [["Rb", "8g", 0.1672, 0.366, 0.25], ["Li", "4a", 0, 0, 0], ["Sb", "4c", 0, 0.7555, 0.25]], "relaxed_in": "r²SCAN+rVV10", "starting_structure": "a calculated one, made by putting other elements into a structure from the Materials Project or the Crystallography Open Database and relaxing it with the learned potential PET-OMat"}, "ground_state": {"method": "r²SCAN+rVV10", "program": "dft", "energy_above_hull_meV_per_atom": 1, "magnetic_order": "none"}, "notes_on_the_results": {"notes": ["By Löwdin's projections, Sb's valence shell holds 1.74 s and 4.79 p electrons, of which the p orbital along the axis of Vzz holds 1.61 electrons, and the two across it 1.59 each on average. These counts move charge from anions to cations, so they compare only between sites with like neighbours, and to about 0.03 electron. In our tests an imbalance of under 0.2 electron followed the gradient poorly. In a few test crystals an s electron was worth about −19 mm/s of shift, and a p electron +1."]}, "run_times": {"this_property": ["r²SCAN+rVV10 single point with electric field gradients (8 atoms, 144 k-points): 21 s on 4 vCPUs (Intel Xeon).", "r²SCAN+rVV10 single point (8 atoms, 144 k-points): 27 s on 4 vCPUs (Intel Xeon).", "Together these used 3.2 vCPU-minutes."]}}